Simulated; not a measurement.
{"formula": "Ba5P2O2", "space_group": "Ima2", "property": "lattice thermal conductivity", "of": {"temperature_K": 600}, "method": {"name": "the phonons' Boltzmann equation with three-phonon, four-phonon and isotope scattering, and wave-like tunnelling between branches, on forces from r²SCAN+rVV10", "program": "The DFT code, phono3py 4.13 and FourPhonon 1.3, with our own scripts for the force constants", "known_error": "In our tests near 300 K, some in PBEsol, crystals that were too anharmonic for this method or had imaginary modes came out at 0.3 to 4 times the measured value."}, "notes": ["The crystal is taken as perfectly ordered, and any mixing of its elements on one kind of site, as in a solid solution, would usually lower the conductivity, and greatly if their masses differ widely.", "An element's sites are numbered in the order in which the structure lists them.", "Wavevectors q are in the reciprocal axes of the conventional cell. After ≡ comes the shortest equivalent one.", "The remaining notes are on the crystal's structure and ground state.", "The gap in r²SCAN+rVV10 is typically 20 to 30% too narrow, by our tests."], "caution": "Some of these results are doubtful; see the notes after them.", "values": {"conductivity_W_per_m_K": null}, "structure": {"cell": {"a": 20.496, "b": 7.504, "c": 7.192}, "sites": [["Ba", "4b", 0.25, 0.1206, 0], ["Ba", "8c", 0.0138, 0.2443, 0.1445], ["Ba", "8c", 0.1409, 0.5624, 0.9267], ["P", "8c", 0.1085, 0.5199, 0.3866], ["O", "4a", 0, 0, 0.4008], ["O", "4b", 0.25, 0.0676, 0.3553]], "relaxed_in": "r²SCAN+rVV10", "starting_structure": "a calculated one from the Alexandria database"}, "ground_state": {"method": "r²SCAN+rVV10", "program": "dft", "energy_above_hull_meV_per_atom": 20, "magnetic_order": "none"}, "notes_on_the_results": {"notes": ["The conductivity isn't settled, since at 600 K the calculated widths of its phonons are on average 18.3% of their frequencies, counting none as over 100%, and we trust this perturbation theory only up to 8%. Without four-phonon scattering, whose calculated rates are unsure once they are so high, the mean width would be 10.4%. The fitted force constants give no imaginary phonon.", "The solution itself came to 0.51 W/(m K), as a mean over directions. That and the figures below may be far off, and count as no values. In our tests, crystals that were too anharmonic mostly came out at 0.4 to 0.9 times their measured conductivities, but CuI at 4 times. The force constants were fitted to the forces in 78 randomly displaced supercells, with Born charges found by perturbation theory with r²SCAN.", "By direction, the solution came to 0.40 W/(m K) along a, 0.57 along b and 0.55 along c.", "The heat capacity is 1.33 MJ/(m³ K). In displacements as large as classical thermal motion's, the cubic forces are 28% of the harmonic ones. The strongest bonds set that figure, which says little of a loosely held atom. Over all the modes, most of which carry little heat, the phonons' widths are on average 18.3% of their frequencies, and would be 10.4% without four-phonon scattering. Four-phonon collisions make 29% of the scattering of those that carry the heat.", "Half of the heat is carried by phonons below 37 cm⁻¹, and nine tenths below 304, in a spectrum that reaches 390. Half is carried by free paths of over 1.2 nm, in modes that hold 2.3% of the heat capacity. Half is carried by phonons that are faster than 1.7 km/s, and half by those that live longer than 1.1 ps. These medians follow whichever modes still carry the heat, so more scattering can raise them.", "By frequency, in steps of 50 cm⁻¹ from zero, the shares of the heat are 58, 12, 5, 3, 3, 8 and 9%, with 2% above 350. By branch, counted from the lowest at each wavevector, the first 6 carry 13, 14, 6, 21, 1 and 1%, and the other 48 together 44%.", "These are the 8 modes with the largest shares of the heat on this mesh of 378 wavevectors, each with its number of equivalent wavevectors, its frequency, speed and lifetime, and their joint share: branch 4 at q = (0, 0, 1/9), ×2, 19 cm⁻¹, 3.5 km/s, 13 ps, 4.8%; branch 4 at q = (0, 1/7, 0), ×2, 23 cm⁻¹, 3.2 km/s, 7.3 ps, 3.2%; branch 1 at q = (0, 1/7, 1/9), ×4, 14 cm⁻¹, 1.6 km/s, 17 ps, 2.7%; branch 1 at q = (0, 1/7, 0), ×2, 13 cm⁻¹, 2.0 km/s, 16 ps, 2.6%; branch 2 at q = (0, 0, 1/9), ×2, 11 cm⁻¹, 2.1 km/s, 19 ps, 2.6%; branch 2 at q = (1/3, 0, 0), ×2, 11 cm⁻¹, 2.0 km/s, 20 ps, 2.6%; branch 4 at q = (1/3, 0, 1/9), ×4, 27 cm⁻¹, 3.5 km/s, 3.5 ps, 2.4%; branch 4 at q = (0, 1/7, 1/9), ×4, 30 cm⁻¹, 3.1 km/s, 3.7 ps, 2.3%. The modes nearest Γ also stand for the longer waves that the mesh misses, so their shares, and those of the lowest frequencies, depend on the mesh. The four-phonon rates are sampled at random, so the lifetime and share of a mode that is scattered mostly that way can be far off.", "It would be 22% higher without four-phonon scattering, the same with one isotope of each element, and the same by relaxation times, which treat every collision as resisting the flow. Tunnelling between modes gives 59% of it, or 0.30 W/(m K), which is left out of the shares of the heat above. Our own correction for the longest sound waves, which phono3py's mesh samples poorly, gives 5% of the conductivity. In grains of 100 nm, whose walls scatter every phonon, it is 0.49 W/(m K), or 96% as much. That includes 0.30 W/(m K) of tunnelling, which was calculated again with the walls' scattering added to the modes' widths. Of the heat in those grains, tunnelling aside, half is carried below 42 cm⁻¹ and nine tenths below 308, and the lowest three branches carry 31%. With tunnelling, the conductivity within such a grain is 0.39 W/(m K) along a, 0.55 along b and 0.53 along c. Tunnelling isn't calculated again for the mean values without four-phonon scattering and with one isotope of each element, but is held at 0.30 W/(m K).", "By the fitted force constants, the lowest optical mode at Γ is 8 cm⁻¹, with 98% of its kinetic energy on Ba (98% on Ba2); and the lowest mode of the waves that double the cell, at the zone-boundary point q = (0, 0, 1) ≡ (1, 0, 0), is 11 cm⁻¹, with 98% of its kinetic energy on Ba (97% on Ba2). Under 40 cm⁻¹ the fit can be off by tens of cm⁻¹, and can hide a weak instability. A mode can be low because its atoms are heavy, so these shares needn't show which atom is held most loosely.", "At 600 K its phonons are strongly damped. Heat then also shifts their frequencies, which is left out, and can change the value by a third or more.", "A separate calculation of its harmonic spectrum, by frozen waves, found no imaginary mode at its own wavevectors."]}, "run_times": {"this_property": ["Drawing of randomly displaced supercells: 1 s on 4 vCPUs (Intel Xeon).", "r²SCAN+rVV10 single point, 82 runs: from 11 s (54 atoms, 4 k-points) to 76 s (90 atoms, 12 k-points) on 16 vCPUs, summing to 32 min.", "r²SCAN DFPT permittivity and Born charges with their ground state (18 atoms, 48 k-points, further k-points of its own for the field's response): 54 s on 16 vCPUs (AMD EPYC).", "phono3py and FourPhonon, phonon Boltzmann transport with three-phonon scattering and randomly sampled four-phonon processes, after a fit of force constants to given forces (18 atoms, 378 three-phonon q-points): 3.5 min on 16 vCPUs (Intel Xeon).", "Together these used 9.8 vCPU-hours."]}}